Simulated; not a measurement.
{"formula": "CuMgMn3O8", "space_group": "Cm", "property": "magnetic ground state among collinear orders", "method": {"name": "r²SCAN+U (U = 3 eV on Cu and 1.7 eV on Mn)", "program": "dft", "known_error": "On oxides and halides with a U in our tests, it told rightly whether a magnet has a net moment or is an antiferromagnet in 158 of 184, missed measured ordered moments by 0.3 μB on average, and gave an order to 10 of 11 that really have none. Its competing phases and elements may have used any of our builds. Put on one zero, their energies agreed within 0.13 meV per atom in nine of ten, but about one magnetic run in fifty ended in another state."}, "notes": ["The moments are spins alone, and a site's is that within a sphere whose radius is about 0.4 of its atom's shortest bond.", "A label such as Mn1 counts that element's sites, in the structure's order.", "In our tests on ten oxides and oxychlorides of divalent Cu, the gap in r²SCAN with a U missed measured ones by 0.4 eV on average, and was from 1.0 too narrow to 0.4 too wide.", "Where Cu is beyond divalent, the gap and the moments can be false: r²SCAN with a U gave both to LaCuO₃, whose films are paramagnetic metals (Wang et al., arXiv:2504.07369, 2025)."], "caution": "Some of these results are doubtful; see the notes after them.", "structure": {"cell": {"a": 10.604, "b": 5.734, "c": 5.742, "beta": 126.61}, "sites": [["Cu", "2a", 0, 0, 0], ["Mg", "2a", 0.3848, 0, 0.6396], ["Mn", "2a", 0.998, 0, 0.4885], ["Mn", "4b", 0.2504, 0.2553, 0.9967], ["O", "2a", 0.2609, 0, 0.2226], ["O", "2a", 0.2305, 0, 0.7449], ["O", "2a", 0.7744, 0, 0.2471], ["O", "2a", 0.731, 0, 0.771], ["O", "4b", 0.0222, 0.2255, 0.765], ["O", "4b", 0.4697, 0.2771, 0.2239]], "relaxed_in": "r²SCAN+U (U = 3 eV on Cu and 1.7 eV on Mn)", "starting_structure": "a calculated one from the Materials Project"}, "values": {"magnetic_order": "antiferromagnetic", "kind_of_order_is_decided_in_this_method": true, "net_moment_μB_per_formula_unit": 0.0, "site_moments_μB": {"Cu": [0.68, -0.68], "Mn1": [2.64, -2.64], "Mn2": [2.59, -2.59], "O3": [0.09, -0.09], "O5": [0.07, -0.07], "O6": [0.12, -0.12]}, "list_of_orders": [{"order": "the ground state's order (spins opposed in none of the Mn2–Mn2 pairs at 2.81 Å, all of the Cu–Mn1 pairs at 2.83 Å, none of the Mn1–Mn2 pairs at 2.83 Å, none of the Cu–Mn1 pairs at 2.93 Å and all of the Mn1–Mn2 pairs at 2.93 Å)", "energy_meV_per_magnetic_atom": -18.9}, {"order": "Cu opposed to Mn (spins opposed in none of the Mn2–Mn2 pairs at 2.81 Å, all of the Cu–Mn1 pairs at 2.83 Å, none of the Mn1–Mn2 pairs at 2.83 Å, all of the Cu–Mn1 pairs at 2.93 Å and none of the Mn1–Mn2 pairs at 2.93 Å)", "energy_meV_per_magnetic_atom": -17.2}, {"order": "spins opposed in none of the Mn2–Mn2 pairs at 2.81 Å, all of the Cu–Mn1 pairs at 2.83 Å, none of the Mn1–Mn2 pairs at 2.83 Å, none of the Cu–Mn1 pairs at 2.93 Å and none of the Mn1–Mn2 pairs at 2.93 Å", "energy_meV_per_magnetic_atom": -15.0}, {"order": "parallel spins", "energy_meV_per_magnetic_atom": 0}, {"order": "spins opposed in all of the Mn2–Mn2 pairs at 2.81 Å, none of the Cu–Mn1 pairs at 2.83 Å, half of the Mn1–Mn2 pairs at 2.83 Å, none of the Cu–Mn1 pairs at 2.93 Å and none of the Mn1–Mn2 pairs at 2.93 Å", "energy_meV_per_magnetic_atom": 0.9}]}, "ground_state": {"method": "r²SCAN+U", "program": "dft", "energy_above_hull_meV_per_atom": 63}, "notes_on_the_results": {"notes": ["By their coarse meshes of k-points, the list's energies can be several meV off.", "Another structure of this formula, one from the Materials Project in space group C2/m, lies 6 meV per atom below the crystal.", "Spins are opposed in all of the Cu–Mn1 pairs at 2.82 Å and in none of the Mn1–Mn2 pairs at 2.83 Å.", "This is the lowest state found from 23 collinear starts. The list's distances and energies, per Cu or Mn atom, are from rougher runs with fewer k-points, on the structure relaxed from parallel spins. With the two compared states relaxed and with the full k-points, this state lies 20 meV per Cu or Mn atom below parallel spins. In rougher runs, whose k-points may differ, another magnetic order lies only 1.7 meV per Cu or Mn atom above the one that is given, and has a gap in r²SCAN+U that is about 0.4 eV narrower. The list leaves out further states, from −9.9 up.", "The electrons with a U may settle in several states, and this is the lowest that a search found in this cell."]}}